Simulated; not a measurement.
{"formula": "Pd3InAl2", "space_group": "P4/mmm", "property": "Bader charges", "method": {"name": "r²SCAN, with Bader's analysis of the density", "program": "our DFT code", "known_error": "In our tests on over 100 crystals, our DFT code's and VASP's mean charges of an element differed by 0.01 e in the median, and by about 0.3 e at most, in perchlorates, where our DFT code's match a calculation with all the electrons."}, "notes": ["Sites are numbered by element in the order of the structure's list, and are given only where an element's atoms differ by 0.05 e or more.", "A Bader charge is not an oxidation state: in a salt it's usually smaller, and in an alloy it also counts how the atoms share the space.", "Our own script averages the atoms' charges, and gives any maximum of the density on a bond between two like atoms of a non-metal or metalloid to those atoms.", "Electrons between the atoms, as in an electride, count as an atom's unless the density has a maximum there."], "values": {"mean_charges_e": {"Pd": -1.41, "In": 0.51, "Al": 1.87}, "charges_of_unlike_sites_e": {"Pd1": -1.68, "Pd2": -1.28}, "mean_basin_volumes_Å3": {"Pd": 20.7, "In": 17.0, "Al": 6.4}}, "structure": {"cell": {"a": 3.091, "c": 9.61}, "sites": [["Pd", "1a", 0, 0, 0], ["Pd", "2g", 0, 0, 0.303], ["In", "1d", 0.5, 0.5, 0.5], ["Al", "2h", 0.5, 0.5, 0.157]], "relaxed_in": "r²SCAN", "starting_structure": "a calculated one from the Alexandria database"}, "ground_state": {"method": "r²SCAN", "program": "our DFT code", "energy_above_hull_meV_per_atom": 17, "magnetic_order": "none"}, "run_times": {"this_property": ["Our DFT code, r²SCAN single point with Bader charges (6 atoms, 968 k-points): 16 s on 4 vCPUs (AMD EPYC)."]}}